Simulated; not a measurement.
{"formula": "LiAlTe2", "space_group": "I-42d", "property": "point defect", "of": {"defect": "Al vacancy"}, "method": {"name": "r²SCAN+rVV10 supercell at one k-point, searched from several starting structures in PBEsol, corrected for its size, and set against HSE06's band edges", "program": "VASP 6.6.1, with our DFT code for the band edges and the permittivity, and pydefect 0.10.1 for the correction", "known_error": "This sort of defect wasn't checked systematically, but donors' levels deeper than 0.1 eV were 0.4 eV from measured ones on average, and anion vacancies' 0.6 eV, and localised holes were up to 0.8 eV too deep; formation energies were 0.5 eV off for Schottky and Frenkel pairs, nearly all in halides, and a like calculation of neutral oxygen vacancies was 0.8 eV off."}, "notes": ["Charges from +3 to −3 were calculated, in a supercell of 48 atoms whose images lie 11.6 Å apart. There, at one mean-value k-point, away from Γ, VASP relaxed 42 defect structures with PBEsol, and then, with r²SCAN+rVV10, the best at each charge that the defect held. A relaxation stops, often at its first step in the second functional, once it is predicted to gain under 4 meV more in the first or 8 meV in the second, and that gain is counted. One that runs out of steps may have up to 50 meV left. The size correction (after Kumagai and Oba) uses a static permittivity of 7.4 to 8.0 by axis.", "The remaining notes are on the crystal's structure and ground state.", "The gap in r²SCAN+rVV10 is typically 20 to 30% too narrow, by our tests.", "With spin–orbit coupling a gap in r²SCAN+rVV10 is usually too narrow, so it needn't be nearer the real one than the gap without."], "caution": "Some of these results are doubtful; see the notes after them.", "values": {"host_band_gap_eV": 3.08, "stable_charges": null, "transition_levels": [{"charges": "-1/-2", "above_valence_band_eV": null, "below_conduction_band_eV": null}, {"charges": "-2/-3", "above_valence_band_eV": 2.26, "below_conduction_band_eV": 0.82, "kind": "hole localised at the defect"}], "formation_energy_with_fermi_level_at_valence_band_top_eV": {"+2": 1.34, "+1": 1.37, "-1": null, "-2": 4.8, "-3": 7.06}, "formation_energy_with_fermi_level_in_mid_gap_eV": 1.72, "growth_for_these_energies": {"favours_the_defect": "most", "chemical_potentials_from_elements_at_0_K_eV": {"Al": -1.54}, "in_equilibrium_with": ["elemental Te", "solid Li₂Te from the Materials Project"]}, "opposite_growth": {"chemical_potentials_from_elements_at_0_K_eV": {"Al": 0.0}, "in_equilibrium_with": ["elemental Al"], "adds_to_formation_energy_eV": 1.54}, "unpaired_electrons": {"-2": 1, "-3": 0}, "capture_of_a_carrier": {"charge_before": -2, "captures": "electron", "zero_phonon_line_eV": 0.82, "relaxation_energy_eV": 0.42, "mean_phonon_energy_meV": 28, "huang_rhys_factor": 15.3, "classical_barrier_to_nonradiative_capture_eV": 0.1, "emission_peak_if_radiative_eV": 0.4, "emission_width_at_300_K_eV": 0.36}}, "structure": {"cell": {"a": 6.35, "c": 11.766}, "sites": [["Li", "4a", 0, 0, 0], ["Al", "4b", 0, 0, 0.5], ["Te", "8d", 0.2669, 0.25, 0.125]], "relaxed_in": "r²SCAN+rVV10", "starting_structure": "a measured one from the Crystallography Open Database"}, "ground_state": {"method": "r²SCAN+rVV10", "program": "our DFT code", "energy_above_hull_meV_per_atom": 0, "magnetic_order": "none"}, "notes_on_the_results": {"notes": ["Aligned by the mean electrostatic potential, HSE06's valence-band top lies 0.28 eV below r²SCAN+rVV10's, and its conduction-band bottom 0.15 eV above r²SCAN+rVV10's, whose gap is 2.66 eV with the supercell's settings. These values leave out spin–orbit coupling, which narrows the ground state's gap by 0.22 eV. Unless it is said below, a deep level stays put while those edges move, so its depth changes by that edge's shift.", "The level (−1/−2) isn't given: a further hole may well be held like the one before it, but this method can't show how deeply. At the level (−2/−3) the hole is localised on a pair of Te that were 4.17 Å apart. Its energy is taken from the orbital that it empties, in the distorted cell with that orbital filled, since r²SCAN would spread it out, and moves with the valence-band top from r²SCAN to HSE06.", "At a charge of −3, its 4 nearest Te (at first 2.62 Å away) move about 0.1 Å inwards. At a charge of +1, its 4 nearest Te (at first 2.62 Å away) move by 0.3 to 0.6 Å inwards, and 4 atoms have between them formed 2 Te–Te bonds of 2.83 Å. At a charge of +2, with one unpaired electron and 87% of the atoms' spin on four Te, one Te atom nearby moves 2.7 Å, into the empty site, and then has 3 Te at 2.87 to 2.95 Å. At a charge of −2 the defect has the localised hole. It is shared by two Te, which close from 4.17 to 3.62 Å and hold 41% of its orbital each.", "At a charge of −2 the defect can capture an electron from the conduction-band bottom, which frees 0.82 eV. The atoms then move, by 5.7 amu^½ Å in mass-weighted distance, and give 0.42 eV to phonons, so the emission peaks at 0.40 eV. Of that relaxation, 0.08 eV is the correction for the cell's size, mostly for the ions' polarisation beyond it. The motion and its forces are only those within the cell. By the forces that set off that motion, the phonons' mean energy is 28 meV, and so the Huang–Rhys factor is 15. That makes the band 0.25 eV wide at half its height in the cold, and 0.36 eV at 300 K. The two states' parabolas cross 0.10 eV up, which is the classical barrier to capture without light. Any error in HSE06's gap passes into these energies. Stiff modes rule the phonons' mean energy, so the Huang–Rhys factor is a lower bound. In our tests in GaN, this method's emission peaks were 0.15 to 0.9 eV too low.", "At a charge of +2 at least one starting structure didn't settle, or rearranged the whole cell, and is left out. At a charge of −1 or above, the vacancy's holes can bond the anions around it in many ways. So further starting structures brought those anions together, or moved one towards the empty site. The most promising new structures, if any, were also relaxed in r²SCAN+rVV10, and count where it finds them clearly lower. A still lower one isn't ruled out.", "These further numbers aren't settled. States at a charge of +3, 0 and −1 aren't counted, since this method can't put a further, loosely held hole on the same footing as the trapped first one. If they are counted, then by r²SCAN+rVV10's own states, at +3, +2, +1, 0, −1, −2 and −3, without the trapped one, (+3/+1) lies 0.05 eV above the valence-band top, (+1/0) lies 0.85 eV above the valence-band top, (0/−1) lies 1.21 eV above the valence-band top and (−1/−2) lies 1.46 eV below the conduction-band bottom.", "The charge 0 came out stable among r²SCAN's own states, so the level that skips it may be false. Whether a charge more positive than −1 is stable isn't known, since that turns on an energy that this method can't give.", "These numbers aren't settled, and are only for information. The charges that came out stable are +2, +1, −2 and −3. With the Fermi level at the valence-band top, the formation energy came out at 4.55 eV or less at a charge of −1. A bound isn't a run's energy, but that of the next charge with a weakly bound carrier added. Counted from the valence-band top, the runs put the level (+2/+1) at 0.03 eV and the level (+1/−2) at 1.15 eV.", "With the Fermi level less than 0.73 eV below the conduction-band bottom its energy is below zero, so it would form until it had pushed the Fermi level back.", "The size correction reaches 2.5 eV, so the energy at a charge of −3 is less sure. At a charge of +2 it has in effect become Te on Al's site beside a vacancy of Te. No barrier to that change was calculated, so a plain vacancy may persist, with other levels. Only the nearest neighbours are listed, so longer bonds may be left out. HSE06 often makes so wide a gap too narrow, by a few tenths of an eV or, in the widest, by over 2 eV, so levels may lie further from one edge or both than is given, and one just inside the true gap may be missed. The edges' error also passes into the formation energies of charged states, and of those with a shallow or localised carrier."]}, "run_times": {"this_property": ["Our DFT code, r²SCAN single point, 2 runs (8 atoms): 8 s (36 k-points) and 10 s (200 k-points) on 4 vCPUs (AMD EPYC).", "Our DFT code, r²SCAN single point with band energies, 2 runs (8 atoms, 36 k-points): 7 s (bands at 10 k-points) and 14 s (bands at 49 k-points) on 4 vCPUs (AMD EPYC).", "Our DFT code, HSE06 single point with band energies (8 atoms, 75 k-points, bands at 4 k-points): 49 s on 16 vCPUs (AMD EPYC).", "Our DFT code, r²SCAN single point with band energies (8 atoms, 75 k-points, bands at 4 k-points): 7 s on 4 vCPUs (AMD EPYC).", "Our DFT code, r²SCAN DFPT Γ-point phonons, permittivity and Born charges with their ground state (8 atoms, 75 k-points, further k-points of its own for the field's response): 36 s on 16 vCPUs (AMD EPYC).", "pydefect, finite-size charge corrections, 52 runs: 2 to 5 s each on 4 vCPUs, summing to 1.9 min.", "Its runs, timed or not, include those on the perfect crystal, and any on an element, but not those behind its hull of competing phases."]}}